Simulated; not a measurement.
{"formula": "Li7PaO6", "space_group": "P1", "property": "refractive index and optical absorption", "method": {"name": "r²SCAN by independent particles, moved to HSE06's gap, without excitons, local fields, phonons or spin–orbit coupling", "program": "dft", "known_error": "In our tests on 54 crystals with direct gaps over 1.2 eV, it missed the refractive index measured below the gap by 3% on average, while Abbe numbers were about a quarter too high, and absorption near the edge was often only half the measured."}, "notes": ["If p, d or f levels of Pa form a band edge, spin–orbit coupling mixes them, which can brighten a weak or forbidden transition, though not one that parity forbids, and can shrink the spread between polarisations. r²SCAN misplaces the f levels of Pa, so the transitions from or to them are unreliable.", "The onsets share the error of HSE06's gap. In our three tests on gaps that end in an empty f level, HSE06 without spin–orbit coupling lay 0 to 1.1 eV above the measured optical gap.", "Coordinates of k are in the reciprocal axes of the conventional cell.", "The remaining notes are on the crystal's structure and ground state.", "Few compounds of Pa have been made, so a missing competing phase is likelier than usual.", "Where empty 5f levels set the gap, that in r²SCAN can be far narrower than a hybrid functional's, and we haven't tested it against measurement.", "With spin–orbit coupling a gap in r²SCAN is usually too narrow, so it needn't be nearer the real one than the gap without."], "caution": "Some of these results are doubtful; see the notes after them.", "structure": {"cell": {"a": 5.546, "b": 5.543, "c": 6.101, "alpha": 63.18, "beta": 64.95, "gamma": 61.46}, "sites": [["Li", "1a", 0, 0, 0], ["Li", "1a", 0.0185, 0.7404, 0.7814], ["Li", "1a", 0.1332, 0.467, 0.4865], ["Li", "1a", 0.3119, 0.3433, 0.0218], ["Li", "1a", 0.433, 0.0745, 0.7675], ["Li", "1a", 0.6393, 0.5787, 0.0085], ["Li", "1a", 0.8948, 0.1554, 0.3656], ["Pa", "1a", 0.5312, 0.8156, 0.4059], ["O", "1a", 0.1505, 0.0613, 0.6371], ["O", "1a", 0.2922, 0.9427, 0.1355], ["O", "1a", 0.3782, 0.4638, 0.6552], ["O", "1a", 0.6222, 0.2108, 0.1731], ["O", "1a", 0.761, 0.7716, 0.6452], ["O", "1a", 0.921, 0.5901, 0.1557]], "relaxed_in": "r²SCAN", "starting_structure": "a guess, made by putting other elements into another crystal's structure, and relaxing or resizing it with learned potentials"}, "values": {"refractive_index_at_long_wavelengths": 1.76, "electronic_permittivity": 3.08, "refractive_index_at_589_nm": 1.78, "refractive_index_at_589_nm_by_polarisation": {"at 54° from a": 1.76, "at 26° from b": 1.78, "at 48° from a": 1.79}, "birefringence_at_long_wavelengths": 0.027, "birefringence_at_589_nm": 0.028, "abbe_number": 48, "onset_of_direct_absorption_at_1_per_μm_eV": 5.72, "onset_above_band_gap_eV": 0.19, "onset_of_direct_absorption_at_10_per_μm_eV": 6.46, "direct_absorption_at_589_nm_per_μm": 0, "efficiency_of_an_ideal_solar_cell_0.5_μm_thick_by_direct_absorption_percent": 0.0}, "ground_state": {"method": "r²SCAN", "program": "dft", "energy_above_hull_meV_per_atom": 0, "magnetic_order": "none"}, "notes_on_the_results": {"notes": ["Every transition is moved up by 1.63 eV, which makes the least direct gap 5.57 eV, as in HSE06. The band gap in HSE06 is 5.53 eV, and without phonons nothing is absorbed between the two.", "The transition across r²SCAN's least direct gap, at the zone-boundary point k = (0, 0.5, 0), is forbidden or nearly so: its Kane energy 2|p|²/m is under 0.01 eV. No transition at that point up to 3.0 eV higher has a mean Kane energy of 1 eV.", "Some polarisation reaches 1 per μm at 5.68 eV, and at 5.91 eV all of them do, a spread of 0.23 eV. The first polarisation lies at 23° from b and the last at 29° from b, 45° apart.", "Up to 13 eV, the mean ε₂, smoothed by 0.1 eV, has peaks of 2.4 at 7.1 eV, 2.5 at 8.0 eV and 4.8 at 10.6 eV.", "Spin–orbit coupling, which is left out, narrows the least direct gap by 0.19 eV, and may move the onsets by as much."]}, "run_times": {"this_property": ["HSE06 single point with band energies (14 atoms, 48 k-points, bands at 6 k-points): 58 s on 16 vCPUs (AMD EPYC).", "r²SCAN single point with independent-particle optics (14 atoms, 5×5×5 k-mesh, 82 bands, k·p interpolation between the k-points): 49 s on 4 vCPUs (AMD EPYC).", "r²SCAN single point with independent-particle optics (14 atoms, 5×5×5 k-mesh, 1 k-point for the optics, 34 empty bands): 25 s on 4 vCPUs (AMD EPYC).", "Together these used 20 vCPU-minutes."]}}